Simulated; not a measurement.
{"formula": "Ca4CuAg", "space_group": "C2/c", "property": "optical response and colour of a metal", "method": {"name": "r²SCAN", "program": "dft", "known_error": "In our tests on 21 metals, its reflectance near 633 nm missed the measured one by 4 percentage points in the median, but by 19 to 28 in copper, TiN and AuAl₂, and in an earlier test by 38 in VN."}, "notes": ["The spectrum is that of independent particles, without local fields or spin–orbit coupling. The free electrons' damping isn't calculated, but taken as 0.1 eV. The transitions between bands are smeared by 0.1 eV, and their lifetimes, which would smooth peaks and dips, are left out.", "A reflectance is a flat surface's at normal incidence, and the colour is that of its mirror reflection in daylight. They and ε are means over polarisations. The film is free-standing and has that mean ε, and the sunlight is AM1.5G. The sphere is far smaller than the wavelength, and a value for a range is a mean over photon energy.", "The lowest plasmon is taken as the first energy at which ε₁ rises through zero with an ε₂ under 2, or under 5 if that zero is sharp. The strongest peak of energy loss can lie far higher. Over 8 eV ε₁ often grazes zero, so the plasmon can be many eV wide, and another zero could have counted. Its energy hasn't been tested against measurement."], "structure": {"cell": {"a": 9.465, "b": 13.861, "c": 6.764, "beta": 124}, "sites": [["Ca", "8f", 0.1242, 0.1792, 0.0971], ["Ca", "8f", 0.2024, 0.4399, 0.2713], ["Cu", "4e", 0, 0.0005, 0.25], ["Ag", "4e", 0, 0.6346, 0.25]], "relaxed_in": "r²SCAN", "starting_structure": "a calculated one from the Alexandria database"}, "values": {"unscreened_plasma_energy_of_free_electrons_eV": 3.15, "least_unscreened_plasma_energy_over_polarisations_eV": 2.73, "polarisation_of_plasmon_and_onset": "in the direction in which the crystal conducts best", "lowest_plasmon_eV": 9.7, "interband_onset_eV": null, "reflectance_percent": {"450 nm": 63, "550 nm": 74, "633 nm": 75, "650 nm": 75}, "permittivity_at_633_nm": {"ε1": -11, "ε2": 6.4}, "interband_ε2": {"0.5 eV": 87, "0.75 eV": 47, "1 eV": 27, "1.25 eV": 17, "1.5 eV": 12, "2 eV": 5.8, "3 eV": 2.4, "5 eV": 2.3}, "plasmonic_quality_−ε1/ε2_at_633_nm": 1.7, "colour_CIELAB": {"L*": 89, "a*": -3, "b*": 9, "C*": 9}, "sunlight_absorbed_by_an_opaque_piece_percent": 27, "daylight_through_a_10_nm_film_percent": 55, "width_of_hyperbolic_range_eV": 0.0, "absorption_of_a_small_sphere_in_water_um2_per_um3": {"400 to 700 nm": 61, "700 to 1350 nm": 5.1}, "mean_interband_ε2_from_800_to_2500_nm": 34}, "ground_state": {"method": "r²SCAN", "program": "dft", "energy_above_hull_meV_per_atom": 50, "magnetic_order": "none"}, "notes_on_the_results": {"notes": ["The free electrons' plasma energy is 3.15 eV (3.6 at 58° from a, 3.1 at 24° from c and 2.7 along b). The plasmon is given for light polarised in the direction in which the crystal conducts best. That polarisation's ε₁ first rises through zero at 5.07 eV, but with an ε₂ of 2.6 that is too damped to count as a plasmon. With such a loss a zero counts only if its width is under a fifth of its energy, and this one's width is 2.34 eV. The lowest zero that is sharp, or has little loss, is the plasmon at 9.70 eV.", "Up to 8 eV, the mean ε₂ of the transitions between bands has a local peak of 3.0 at 6.1 eV. For light polarised in the direction in which the crystal conducts best, the ε₂ of the transitions between bands is already over 1 at 0.3 eV, the lowest energy that is looked at, so no onset is given. A clear window, in which it stays under 1 just above the plasmon, is looked for only where the plasmon lies under 5 eV.", "At 633 nm, depending on the polarisation, the reflectance runs from 72 to 78%, a contrast of 6 points.", "Between 0.5 and 5 eV, a small sphere of it in water absorbs with its most prominent peak at 2.82 eV, where its cross-section for each volume is 125 μm² per μm³ and ε is −3.3 + 2.2i for the polarisation that absorbs most. The sphere's plasmon needs ε₁ near −3.5 and a small ε₂.", "From 4.25 eV to 5.11 eV, ε₁ is negative for one polarisation and positive for another, and that is the widest of several such stretches. But to count as hyperbolic it has to be larger in size than ε₂ in both, and no such range is 0.05 eV wide. Within that stretch it comes nearest at 4.84 eV, where ε is −0.64 + 2.8i nearly perpendicular to the bc plane and 0.78 + 2.1i at 6° from c."]}, "run_times": {"this_property": ["r²SCAN single point with independent-particle optics (12 atoms, 160 k-points, 80-point k-mesh for the optics, 219 bands, k·p interpolation between the k-points): 70 s on 16 vCPUs (AMD EPYC)."]}}